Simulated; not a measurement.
{"formula": "AgBi(IO3)4", "space_group": "Cc", "property": "Bader charges", "method": {"name": "r²SCAN+rVV10, with Bader's analysis of the density", "program": "our DFT code", "known_error": "In our tests on over 100 crystals, our DFT code's and VASP's mean charges of an element differed by 0.01 e in the median, and by about 0.3 e at most, in perchlorates, where our DFT code's match a calculation with all the electrons."}, "notes": ["Sites are numbered by element in the order of the structure's list, and are given only where an element's atoms differ by 0.05 e or more.", "A Bader charge is not an oxidation state: in a salt it's usually smaller, and in an alloy it also counts how the atoms share the space.", "Our own script averages the atoms' charges, and gives any maximum of the density on a bond between two like atoms of a non-metal or metalloid to those atoms.", "The values leave out spin–orbit coupling.", "The remaining notes are on the crystal's structure and ground state.", "r²SCAN+rVV10 puts Cu's and Ag's filled d levels too high, so such a compound's gap is typically 0.8 to 1.5 eV too narrow, and can close.", "With spin–orbit coupling a gap in r²SCAN+rVV10 is usually too narrow, so it needn't be nearer the real one than the gap without."], "caution": "The crystal's structure or ground state is in some doubt; see the notes after the results.", "structure": {"cell": {"a": 31.403, "b": 5.536, "c": 12.727, "beta": 90.45}, "sites": [["Ag", "4a", 0.0009, 0.208, -0.0019], ["Ag", "4a", 0.0731, 0.2627, 0.4135], ["Bi", "4a", 0.1163, 0.2848, 0.1171], ["Bi", "4a", 0.4107, 0.1911, 0.1175], ["I", "4a", 0.0298, 0.2471, 0.6617], ["I", "4a", 0.1359, 0.199, 0.827], ["I", "4a", 0.1937, 0.2446, 0.5238], ["I", "4a", 0.2325, 0.3078, 0.254], ["I", "4a", 0.2932, 0.1843, 0.9876], ["I", "4a", 0.3323, 0.2592, 0.7189], ["I", "4a", 0.3914, 0.296, 0.4105], ["I", "4a", 0.4719, 0.2058, 0.8203], ["O", "4a", 0.0093, 0.0449, 0.3126], ["O", "4a", 0.0117, 0.4926, 0.8667], ["O", "4a", 0.0524, 0.4727, 0.5708], ["O", "4a", 0.0582, 0.0085, 0.105], ["O", "4a", 0.0991, 0.39, 0.75], ["O", "4a", 0.1023, 0.1668, 0.9424], ["O", "4a", 0.1169, 0.096, 0.2826], ["O", "4a", 0.1475, 0.435, 0.4885], ["O", "4a", 0.1666, 0.0537, 0.6199], ["O", "4a", 0.1853, 0.443, 0.1922], ["O", "4a", 0.1907, 0.0424, 0.4111], ["O", "4a", 0.2336, 0.4913, 0.3716], ["O", "4a", 0.2563, 0.0176, 0.0698], ["O", "4a", 0.2714, 0.4664, 0.1748], ["O", "4a", 0.2908, 0.0042, 0.8692], ["O", "4a", 0.3359, 0.4477, 0.8361], ["O", "4a", 0.3418, 0.0531, 0.0439], ["O", "4a", 0.3602, 0.4503, 0.6256], ["O", "4a", 0.3772, 0.0585, 0.7526], ["O", "4a", 0.4118, 0.4263, 0.9661], ["O", "4a", 0.4243, 0.333, 0.294], ["O", "4a", 0.4284, 0.092, 0.4809], ["O", "4a", 0.4694, 0.1066, 0.6828], ["O", "4a", 0.4819, 0.3322, 0.0835]], "relaxed_in": "r²SCAN+rVV10", "starting_structure": "a calculated one from the Materials Project"}, "values": {"mean_charges_e": {"Ag": 0.76, "Bi": 2.16, "I": 2.69, "O": -1.14}, "charges_of_unlike_sites_e": {"I1": 2.7, "I2": 2.7, "I3": 2.71, "I4": 2.68, "I5": 2.68, "I6": 2.71, "I7": 2.73, "I8": 2.63, "O1": -1.11, "O2": -1.1, "O3": -1.13, "O4": -1.14, "O5": -1.16, "O6": -1.12, "O7": -1.13, "O8": -1.16, "O9": -1.16, "O10": -1.17, "O11": -1.14, "O12": -1.12, "O13": -1.14, "O14": -1.14, "O15": -1.12, "O16": -1.14, "O17": -1.17, "O18": -1.15, "O19": -1.17, "O20": -1.15, "O21": -1.15, "O22": -1.15, "O23": -1.13, "O24": -1.13}, "mean_basin_volumes_Å3": {"Ag": 18.1, "Bi": 16.6, "I": 16.5, "O": 14.6}}, "ground_state": {"method": "r²SCAN+rVV10", "program": "our DFT code", "energy_above_hull_meV_per_atom": 3, "magnetic_order": "none"}, "notes_on_the_results": {"notes": ["The remaining notes are on the crystal's structure and ground state.", "The ground state's band edges weren't searched for again with spin–orbit coupling, so its gap with that may be too wide."]}, "run_times": {"this_property": ["Our DFT code, r²SCAN+rVV10 single point with Bader charges (72 atoms, 40 k-points): 4.2 min on 16 vCPUs (Intel Xeon)."]}}